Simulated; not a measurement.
{"formula": "RbY3Ag2Te6", "space_group": "C2/m", "property": "relaxed structure and formation energy", "method": {"name": "r²SCAN+rVV10", "program": "dft"}, "notes": ["A learned potential took the relaxation's first steps, and DFT finished it. No distortion of lower symmetry was looked for, except any that an order of spins or orbitals brings, so the crystal may be unstable against one.", "The values with spin–orbit coupling rest on a further run, with no atom moved. All the others leave it out.", "The hull is built from a list of measured and predicted phases of these elements, in the same method. Most of those were relaxed by a learned potential and then loosely by DFT, which in a few left the potential's cell as it was.", "In our tests the cohesive energies of 22 transition metals missed by 0.4 eV per atom on average, and a compound carries its elements' errors in proportion.", "A label such as Y1 counts that element's sites, in the structure's order.", "The formation energy is relative to bcc Rb, fcc Ag, hcp Y (ferromagnetic in r²SCAN+rVV10, unlike the real metal; the moments lower that metal by about 40 meV per Y atom) and trigonal Te.", "Our list of phases has no other structure of this formula, so none was compared.", "r²SCAN+rVV10 puts Cu's and Ag's filled d levels too high, so such a compound's gap is typically 0.6 to 1.1 eV too narrow, and can close.", "With spin–orbit coupling a gap in r²SCAN+rVV10 is usually too narrow, so it needn't be nearer the real one than the gap without."], "caution": "Some of these results are doubtful; see the notes after them.", "structure": {"cell": {"a": 22.716, "b": 4.501, "c": 9.255, "beta": 117.98}, "sites": [["Rb", "2a", 0, 0, 0], ["Ag", "4i", 0.2772, 0, 0.7784], ["Y", "2c", 0, 0, 0.5], ["Y", "4i", 0.3316, 0, 0.4629], ["Te", "4i", 0.1525, 0, 0.749], ["Te", "4i", 0.1734, 0, 0.2947], ["Te", "4i", 0.4796, 0, 0.6936]], "relaxed_in": "r²SCAN+rVV10", "before_relaxation": {"source": "a calculated one from the Alexandria database", "space_group": "C2/m", "cell": {"a": 22.895, "b": 4.544, "c": 9.767, "beta": 114.78}, "sites": [["Rb", "2a", 0, 0, 0], ["Ag", "4i", 0.2646, 0, 0.7247], ["Y", "2c", 0, 0, 0.5], ["Y", "4i", 0.3362, 0, 0.4747], ["Te", "4i", 0.1447, 0, 0.7221], ["Te", "4i", 0.1741, 0, 0.3013], ["Te", "4i", 0.4777, 0, 0.6879]]}}, "values": {"formation_energy_eV_per_atom": -1.195, "energy_above_hull_meV_per_atom": 89, "cohesive_energy_eV_per_atom": 4.13, "band_gap_eV": 1.32, "gap_is_direct": false, "least_direct_gap_eV": 1.44, "density_g_per_cm3": 5.3, "volume_Å3_per_atom": 34.82, "magnetic_order": "none", "formation_energy_with_spin_orbit_eV_per_atom": -1.187, "band_gap_with_spin_orbit_eV": 1.07, "least_direct_gap_with_spin_orbit_eV": 1.2, "dimensions_of_bonding": 3, "is_polar": false, "nearest_neighbours_Å": {"Ag–Te": 2.72, "Y–Te": 3.02, "Rb–Te": 3.48}, "neighbours": {"Rb": "6 Te (4 at 3.48 and 2 at 3.59 Å)", "Ag": "3 Te (1 at 2.72 and 2 at 2.74 Å) and 2 Y at 3.31 Å [AgTe₃, with angles of 111 and 120°]", "Y1": "6 Te (4 at 3.04 and 2 at 3.13 Å) [YTe₆ octahedron, angles 85 to 95°]", "Y2": "6 Te at 3.02 to 3.22 Å and 2 Ag at 3.31 Å [YTe₆ octahedron, angles 84 to 97°]", "Te1": "1 Ag at 2.72 Å and 3 Y (2 at 3.11 and 1 at 3.13 Å)", "Te2": "2 Ag at 2.74 Å (111° apart), 3 Y (1 at 3.18 and 2 at 3.22 Å) and 1 Rb at 3.59 Å", "Te3": "3 Y (1 at 3.02 and 2 at 3.04 Å) and 2 Rb at 3.48 Å"}, "lowest_mixture_of_other_formulas": [{"formula": "RbY2Ag3Te5", "space_group": "Cmcm", "share_of_atoms": 0.611, "formation_energy_eV_per_atom": -1.034, "structure_is_by_analogy": true}, {"formula": "Y2Te3", "space_group": "Fddd", "share_of_atoms": 0.278, "formation_energy_eV_per_atom": -1.685, "structure_is_from": "the Materials Project"}, {"formula": "RbYTe2", "space_group": "R-3m", "share_of_atoms": 0.111, "formation_energy_eV_per_atom": -1.66, "structure_is_by_analogy": true}], "energy_above_that_mixture_meV_per_atom": 89}, "notes_on_the_results": {"notes": ["The crystal's relaxation moved far from the starting structure.", "Through its 3 Te, Ag shares edges with 3 Y, and corners with 2 Ag (Ag–Te–Ag 111°) and 3 Y. Through its 6 Te, Y1 shares edges with 6 Y, and corners with 2 Ag. Through its 6 Te, Y2 shares edges with 3 Ag and 6 Y, and corners with 2 Ag. That count leaves out Rb.", "No moments survive from a start with parallel spins.", "The band gap is indirect, from Γ to the zone-boundary point k = (0.5, 0.5, 0). The least direct gap lies at Γ. Here k is in the reciprocal axes of the conventional cell."], "on_the_method": {"known_error": "On compounds with a large volume per atom in our tests, it missed measured formation enthalpies by 0.06 eV per atom and volumes by 1.7% on average. Its competing phases and elements may have used any of our builds. Put on one zero, their energies agreed within 0.13 meV per atom in nine of ten, but about one magnetic run in fifty ended in another state."}}, "run_times": {"relaxation_and_ground_state": ["The learned potential PET-MAD, first guess at the structure, which DFT may not use (12 atoms): 9 s on 4 vCPUs (Intel Xeon).", "r²SCAN+rVV10 single point, 2 runs (12 atoms): 11 s (15 k-points) and 30 s (24 k-points, spin-polarised) on 4 vCPUs (Intel Xeon).", "r²SCAN+rVV10 single point (12 atoms, 96 k-points): 17 s on 16 vCPUs (Intel Xeon).", "r²SCAN+rVV10 relaxation, 2 runs (12 atoms, 24 k-points): 7 s (2 steps) and 14 s (8 steps) on 16 vCPUs (Intel Xeon).", "r²SCAN+rVV10 single point with band energies, 2 runs (12 atoms, 24 k-points): 7 s (bands at 23 k-points) and 8 s (bands at 40 k-points) on 16 vCPUs (Intel Xeon).", "r²SCAN+rVV10+SOC single point with band energies, 2 runs (12 atoms, 15 k-points): 18 s (bands at 10 k-points) and 27 s (with a search for the band edges over many further k-points) on 16 vCPUs (Intel Xeon).", "Together these used 29 vCPU-minutes."]}}